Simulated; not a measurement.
{"material": "amorphous Zn₅₃Ga₃₅Hf₁₂ oxide", "family": "amorphous oxide semiconductors", "design": {"base": "Zn", "second": "Hf", "second_percent": 12, "third": "Ga", "third_percent": 35, "fourth": null, "fourth_percent": 0}, "nominal_atomic_percent": {"Ga": 15.25, "Hf": 5.23, "O": 56.43, "Zn": 23.09}, "method": "One cell of this glass, which learned potentials quenched from the melt and DFT then relaxed. One cell's values scatter about the glass's. Springs kept the hot anions from pairing. So fast a quench leaves more disorder than a real glass has, and the composition may really crystallise or unmix. VASP then calculated the cells in r²SCAN+rVV10 at one k-point, without spin. A cell counts as relaxed if no force is over 0.15 eV/Å. A learned potential proposes how the ions follow a strain or a field, and directions in which it slides are pinned. That can leave one cell's modulus a fifth too high. The moduli are Voigt's averages, an upper bound. Neighbours are counted within 1.32 times the cation's usual distance to its three nearest anions, and their means are over the cations. The mean bond length averages each kind of bond's median. The formation energy is from the elements' crystals and molecules, whose runs had their own cutoff and k-meshes, with no correction. The electrons' responses are plain r²SCAN's. ε∞ is from our DFT code, by perturbation theory on a 3×3×3 mesh, with the cells as VASP had relaxed them. The ions' part of κ is VASP's, with Born charges from a finite field at one k-point. The spectrum is VASP's, of independent electrons on a 3×3×3 mesh, with the empty bands raised by HSE06's shift. Tauc's line is fitted where α is 30,000 to 200,000 per cm, and no gap is given where it ends well below the cells' lowest transitions. The index is at 633 nm, from our DFT code's ε∞, with that spectrum's dispersion.", "check_against_measurements": {"summary": "Against measurements on dense films and bulk glasses of oxides and oxynitrides, this method's mean error, and its root-mean-square error in a change, were: density 1% low and 5% (45 cases); Young's modulus 18% low and 21% (29 cases); index 1% high and 3% (34 cases); dielectric constant κ 3% low and 37% (76 cases); Tauc gap 13% low and 23% (31 cases, and 1 with no value). Over amorphous materials of all sorts, they were 1% high and 2% for 50 bond lengths, and 1% high and 13% for 53 coordination numbers. No formation energy or thermal conductivity was compared. Those cases had ε∞ from VASP's finite field at one k-point, so the index and κ with our DFT code's ε∞ haven't been compared with measurements.", "properties": {"density": {"bar": "met", "least_change_taken_as_resolved": "12%"}, "Young's modulus": {"bar": "missed, with an error in a change of 21% (23% among films), against a bar of 11% and 64% for predicting no change", "least_change_taken_as_resolved": "26%"}, "refractive index": {"bar": "missed, with an error in a change of 4.1% among films, against a bar of 3.5% and 19% for predicting no change", "least_change_taken_as_resolved": "7%"}, "dielectric constant κ": {"bar": "missed, with an error in a change of 37% (45% among films), against a bar of 15% and 90% for predicting no change", "least_change_taken_as_resolved": "57%"}, "mean bond length": {"bar": "missed, with an error in a change of 2.7% among films, against a bar of 2% and 22% for predicting no change", "least_change_taken_as_resolved": "4%"}, "mean coordination number": {"bar": "missed, with an error in a change of 13% (15% among films), against a bar of 10% and 69% for predicting no change", "least_change_taken_as_resolved": "17%"}}}, "atoms_in_the_cell": {"Ga": 14, "Hf": 6, "O": 56, "Zn": 23}, "density_g_per_cm3": 6.013, "youngs_modulus_gpa": 103.577, "mean_coordination": 4.535, "mean_bond_length_angstrom": 1.967, "formation_energy_ev_per_atom": -2.095, "static_dielectric_constant": 11.986, "refractive_index": 1.991, "bulk_modulus_gpa": 96.029, "shear_modulus_gpa": 39.227, "electronic_dielectric_constant": 3.832, "hse06_gap_between_levels_at_gamma_ev": 3.269, "failures": [], "structure_from_the_learned_potential": {"cubic_cell_side_angstrom": 10.744, "positions_angstrom": {"Ga": [[1.121, 1.244, 3.66], [9.587, 6.478, 3.377], [6.737, 5.298, 4.251], [3.314, 9.53, 8.1], [7.688, 2.15, 8.062], [2.939, 1.996, 8.762], [4.89, 9.174, 3.24], [3.902, 8.632, 0.549], [10.161, 0.082, 1.486], [1.804, 10.712, 6.129], [9.526, 8.585, 8.846], [0.312, 6.233, 9.212], [3.028, 6.255, 4.081], [2.104, 3.956, 6.311]], "Hf": [[9.474, 3.635, 2.57], [1.006, 7.262, 6.159], [3.33, 5.538, 9.097], [7.412, 8.491, 0.971], [5.417, 7.366, 6.253], [5.093, 5.892, 1.124]], "O": [[4.993, 8.977, 7.668], [5.977, 4.91, 2.602], [7.917, 9.428, 5.864], [2.88, 0.583, 7.559], [10.097, 7.244, 4.954], [4.113, 1.531, 10.14], [7.904, 2.248, 3.2], [4.765, 2.233, 2.72], [9.244, 2.02, 9.121], [6.949, 3.575, 8.992], [0.046, 2.737, 3.902], [2.138, 2.067, 2.193], [3.681, 10.007, 2.059], [8.509, 10.264, 1.168], [1.989, 8.993, 6.838], [10.653, 5.394, 2.297], [1.693, 6.302, 7.919], [0.6, 10.739, 0.103], [1.243, 2.255, 9.462], [4.947, 7.684, 2.04], [3.35, 3.289, 5.094], [6.943, 7.133, 7.554], [0.193, 0.613, 5.607], [2.084, 7.82, 4.323], [4.444, 4.47, 10.548], [8.178, 3.957, 1.009], [6.603, 9.66, 2.731], [6.563, 0.705, 8.23], [10.063, 10.113, 8.031], [8.482, 1.874, 6.398], [0.514, 3.414, 6.932], [8.526, 7.721, 2.523], [2.596, 0.473, 4.542], [0.437, 10.41, 2.93], [4.413, 6.002, 7.443], [5.669, 9.286, 0.007], [9.68, 5.045, 9.288], [3.237, 3.647, 7.908], [3.122, 5.377, 2.431], [10.632, 7.794, 10.111], [5.851, 0.856, 5.213], [10.049, 1.989, 1.325], [10.083, 7.371, 7.52], [4.202, 7.021, 10.202], [4.891, 8.878, 4.991], [1.656, 5.408, 10.307], [2.964, 9.482, 9.857], [6.831, 6.515, 0.238], [1.825, 5.531, 5.38], [7.062, 6.985, 4.939], [6.437, 3.988, 5.503], [4.663, 6.005, 4.841], [7.988, 8.629, 9.785], [8.563, 4.948, 3.831], [6.615, 1.622, 0.571], [2.143, 7.955, 1.316]], "Zn": [[1.268, 8.952, 10.62], [7.691, 8.708, 4.09], [9.27, 10.656, 6.348], [10.153, 2.522, 5.699], [3.819, 1.12, 1.421], [10.687, 0.693, 9.161], [6.175, 7.904, 9.142], [7.265, 0.651, 2.288], [1.915, 9.115, 2.9], [5.882, 0.261, 9.941], [6.197, 10.344, 6.59], [4.746, 4.412, 6.224], [7.923, 5.053, 10.081], [8.486, 7.415, 6.381], [7.105, 2.255, 5.017], [8.426, 2.252, 0.083], [6.432, 3.107, 2.09], [3.308, 3.531, 3.009], [4.24, 1.519, 4.621], [1.502, 6.069, 1.374], [1.167, 2.054, 0.591], [5.514, 2.951, 10.074], [10.556, 3.484, 8.714]]}}, "structure_relaxed_by_dft": {"cubic_cell_side_angstrom": 10.708, "positions_angstrom": {"Ga": [[1.112, 1.244, 3.663], [9.554, 6.456, 3.367], [6.692, 5.278, 4.258], [3.33, 9.485, 8.086], [7.642, 2.168, 8.019], [2.951, 1.983, 8.725], [4.868, 9.148, 3.269], [3.871, 8.611, 0.578], [10.117, 0.097, 1.477], [1.809, 10.665, 6.109], [9.475, 8.575, 8.807], [0.28, 6.229, 9.147], [3.053, 6.253, 4.053], [2.092, 3.942, 6.271]], "Hf": [[9.449, 3.634, 2.552], [1.024, 7.237, 6.124], [3.307, 5.509, 9.072], [7.379, 8.472, 0.968], [5.423, 7.331, 6.257], [5.038, 5.865, 1.139]], "O": [[5.02, 8.925, 7.682], [5.962, 4.901, 2.592], [7.9, 9.377, 5.867], [2.914, 0.574, 7.518], [10.066, 7.234, 4.942], [4.099, 1.507, 10.114], [7.897, 2.237, 3.184], [4.767, 2.233, 2.705], [9.2, 2.011, 9.081], [6.892, 3.599, 8.934], [0.059, 2.763, 3.885], [2.138, 2.061, 2.188], [3.662, 9.982, 2.074], [8.461, 10.247, 1.146], [1.996, 8.946, 6.829], [10.621, 5.369, 2.277], [1.695, 6.271, 7.874], [0.603, 0.011, 0.097], [1.249, 2.258, 9.409], [4.905, 7.645, 2.074], [3.34, 3.258, 5.063], [6.943, 7.034, 7.556], [0.206, 0.636, 5.576], [2.094, 7.814, 4.316], [4.399, 4.436, 10.528], [8.134, 3.95, 0.996], [6.582, 9.615, 2.743], [6.501, 0.729, 8.184], [10.067, 10.08, 7.975], [8.45, 1.865, 6.366], [0.498, 3.431, 6.907], [8.515, 7.71, 2.504], [2.601, 0.447, 4.511], [0.405, 10.374, 2.935], [4.383, 5.998, 7.424], [5.634, 9.255, 0.049], [9.614, 5.034, 9.241], [3.262, 3.634, 7.858], [3.131, 5.365, 2.4], [10.561, 7.769, 10.098], [5.853, 0.815, 5.144], [10.023, 2.005, 1.308], [10.07, 7.33, 7.509], [4.17, 6.995, 10.175], [4.85, 8.854, 5.031], [1.623, 5.373, 10.252], [2.945, 9.455, 9.838], [6.79, 6.514, 0.227], [1.837, 5.516, 5.335], [7.052, 6.973, 4.926], [6.426, 3.963, 5.528], [4.682, 5.969, 4.832], [7.929, 8.647, 9.733], [8.529, 4.922, 3.833], [6.587, 1.61, 0.56], [2.119, 7.933, 1.326]], "Zn": [[1.245, 8.922, 10.583], [7.716, 8.692, 4.083], [9.241, 10.63, 6.306], [10.1, 2.546, 5.674], [3.816, 1.12, 1.412], [10.667, 0.704, 9.106], [6.152, 7.809, 9.143], [7.213, 0.647, 2.293], [1.901, 9.115, 2.904], [5.876, 0.229, 9.899], [6.171, 10.299, 6.558], [4.734, 4.361, 6.261], [7.865, 5.054, 10.033], [8.473, 7.327, 6.367], [7.08, 2.244, 4.981], [8.398, 2.233, 0.081], [6.426, 3.11, 2.063], [3.294, 3.52, 3.0], [4.239, 1.5, 4.587], [1.489, 6.046, 1.351], [1.184, 2.05, 0.576], [5.493, 2.93, 10.043], [10.513, 3.481, 8.695]]}}, "run_times": ["r²SCAN response to a field in our DFT code, 4 runs (99 to 103 atoms): 30 to 40 s each on one H100."]}